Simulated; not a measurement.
{"material": "amorphous Ge₆Se₄₉Te₄₅", "nominal_atomic_percent": {"Ge": 6.0, "Se": 49.0, "Te": 45.0}, "how_its_cells_were_made": "A learned potential (a NEP) cooled 6 melts of about 100 atoms (starting temperature 1200 K) at 0.7 K/ps, under 0.3 GPa, and another, PET-MAD, annealed them. VASP, in r²SCAN+rVV10 without spin, then relaxed each glass's atoms and volume at 0 K. The melts were cooled under a load, which was chosen to bring six trial glasses near their measured densities. So fast a quench leaves more disorder than a real glass has, and the composition may really crystallise or unmix.", "cell": "Number 5 of 6. One cell's values scatter about the glass's.", "atoms_in_the_cell": {"Ge": 6, "Se": 49, "Te": 45}, "structure": {"method": "A learned potential's quench, last relaxed in r²SCAN+rVV10 by our DFT code.", "cubic_cell_side_angstrom": 14.883, "positions_angstrom": {"Ge": [[3.45, 5.35, 10.78], [12.38, 3.45, 10.56], [4.32, 2.97, 7.05], [13.89, 1.25, 8.96], [4.61, 13.08, 5.44], [7.07, 4.54, 8.44]], "Se": [[6.05, 5.81, 13.48], [11.2, 6.9, 5.37], [4.69, 9.66, 2.59], [12.52, 5.71, 11.04], [13.4, 11.52, 13.03], [1.62, 14.48, 10.87], [10.5, 2.49, 11.65], [4.94, 13.57, 13.13], [2.85, 8.24, 7.94], [8.09, 14.5, 8.28], [6.37, 3.11, 10.22], [3.97, 2.96, 14.64], [5.82, 6.58, 8.24], [9.99, 1.14, 8.43], [12.86, 14.01, 9.25], [7.84, 9.03, 0.1], [14.23, 3.56, 0.52], [8.84, 8.91, 9.16], [6.56, 3.52, 6.37], [5.78, 11.03, 5.72], [3.07, 13.3, 7.27], [12.14, 8.27, 8.42], [5.88, 0.22, 5.54], [8.2, 11.44, 2.68], [14.24, 2.11, 11.16], [3.67, 5.57, 4.11], [12.88, 11.14, 5.7], [6.7, 13.84, 2.09], [1.69, 4.38, 9.26], [1.45, 1.17, 1.96], [13.23, 10.79, 1.68], [7.32, 7.17, 11.98], [3.84, 1.52, 5.18], [2.23, 7.13, 12.15], [1.79, 4.95, 2.86], [4.57, 1.82, 9.1], [2.73, 4.78, 7.16], [9.34, 5.09, 8.86], [3.24, 12.95, 3.47], [2.85, 10.12, 1.21], [10.75, 12.68, 14.77], [7.12, 6.64, 2.88], [2.61, 10.01, 9.5], [11.2, 6.34, 0.56], [7.66, 10.83, 9.9], [0.57, 7.0, 5.25], [0.58, 8.39, 7.12], [12.32, 2.92, 8.21], [0.93, 1.2, 7.61]], "Te": [[14.52, 0.21, 5.51], [0.2, 12.34, 5.23], [8.21, 11.89, 5.28], [6.21, 11.46, 14.11], [2.42, 3.27, 12.55], [5.76, 7.85, 0.96], [11.64, 2.49, 4.47], [4.38, 9.58, 13.17], [0.82, 5.15, 13.78], [12.38, 9.99, 10.35], [9.63, 1.07, 5.78], [13.75, 13.95, 13.93], [14.8, 12.6, 2.04], [14.6, 8.77, 3.41], [9.91, 4.06, 3.03], [13.93, 6.51, 8.98], [1.56, 14.03, 13.45], [9.03, 5.59, 5.31], [6.12, 13.81, 10.91], [7.58, 1.12, 2.99], [1.34, 8.05, 1.31], [13.08, 14.87, 2.58], [3.85, 0.07, 2.01], [10.09, 9.29, 5.42], [4.3, 11.85, 8.94], [6.04, 1.81, 13.76], [11.2, 13.26, 5.66], [12.0, 4.14, 14.39], [0.09, 8.51, 11.26], [9.22, 8.99, 2.65], [5.43, 8.46, 10.83], [7.67, 8.04, 7.01], [0.98, 10.79, 12.83], [0.22, 12.79, 9.62], [7.8, 3.94, 14.44], [12.28, 8.37, 14.34], [8.59, 0.02, 11.75], [9.29, 12.22, 8.36], [5.58, 4.52, 2.74], [1.14, 2.69, 3.99], [9.44, 1.67, 0.89], [8.92, 4.55, 11.38], [10.84, 13.22, 2.77], [10.55, 9.16, 12.34], [8.64, 13.99, 14.43]]}}, "density": {"method": "The volume that VASP's r²SCAN+rVV10 gave after the learned potential's quench.", "known_error": "It was about 4% under the measured density in 32 chalcogenide glasses and films.", "g_per_cm3": 5.06}, "thermal_conductivity": {"method": "Calculated by the harmonic theory of Allen and Feldman, in r²SCAN+rVV10 without spin, by our plane-wave PAW DFT code. That relaxed the cell's atoms again at its volume, to 0.003 eV/Å, and found its force constants by perturbation theory, at 300 eV and Γ. They were interpolated to 4×4×4 wavevectors, with the long-ranged forces of the Born charges. A mode's diffusivity sums its couplings to the others by the heat flux, and we gave that sum's delta function a Gaussian's standard deviation of 0.3 meV, which is four spacings of the lower half of the modes. The modes have Bose–Einstein statistics, and the structure is frozen at every temperature. Anharmonicity, the long free paths of sound waves, any electrons' heat and a film's interfaces are left out.", "known_error": "It usually reads low, and it failed its check on changes. For about 35 chalcogenide glasses and films at room temperature, it gave a median of about 0.75 of the measured value, and 0.6 to 1.15 for eight in ten. Most bulk selenides read about 0.7, as did Ge₂Sb₂Te₅, the best-measured film, while one laboratory's films and two Te-rich glasses mostly read high. It followed the changes among bulk Ge–Ga–Se glasses, but among like tellurides it did worse than assuming none. Other temperatures are unchecked, and many such glasses soften or crystallise below 600 K.", "at_300_k_w_per_m_k": 0.135, "along_x_y_and_z_at_300_k_w_per_m_k": [0.119, 0.153, 0.133], "by_temperature_w_per_m_k": {"100 K": 0.127, "150 K": 0.132, "200 K": 0.134, "250 K": 0.134, "300 K": 0.135, "400 K": 0.136, "500 K": 0.136, "600 K": 0.136}}, "dielectric_response": {"method": "Perturbation theory in r²SCAN+rVV10 by our DFT code, on one shifted k-point, with the ions' part from the harmonic modes at Γ. One soft mode can dominate that part in a cell.", "known_error": "These weren't checked against measurements, and defect levels in a quenched cell's gap can inflate them. In 99 chalcogenide cells the electronic constant was a median 6% above that of a method in VASP, and the static one 9%. In this cell, the program warned that the k-points may be too few for this response.", "electronic_dielectric_constant": 14.5, "static_dielectric_constant": 29.4, "mean_born_charges_e": {"Ge": 2.56, "Se": -1.09, "Te": 0.85}}, "run_times": ["r²SCAN+rVV10 relaxation, perturbation theory with a field and Allen–Feldman sums in our DFT code (100 atoms): 3,384 s on 16 vCPUs (AMD EPYC)."]}